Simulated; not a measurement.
{"formula": "Nd3Ni13B2", "space_group": "P6/mmm", "property": "sound speeds, the Debye temperature, and rough estimates of the thermal conductivity", "method": {"name": "Christoffel's equation for sound, starting from the crystal as relaxed in r²SCAN", "program": "dft", "run_in": "r²SCAN", "by_quantity": ["Debye temperature, longitudinal speed of sound, transverse speed of sound: r²SCAN, from the elastic constants"], "in_general": "The elastic constants, from strained cells in the ground state's own method, give the speeds and the Debye temperature. Cahill's model gives the conductivity of a glass, and Slack's formula a rough one for the crystal, with no scattering calculated and the anharmonicity guessed from Poisson's ratio. In our test on 51 measured crystals, with r²SCAN's elastic constants, Slack's was typically off by a factor of 2.6, either way. The ground state's own program gives the stresses. Our own scripts fit the elastic constants to them, and apply the published formulas.", "caveats": ["Our PAW files hold the 4f electrons of Nd in the core, as those of a trivalent ion, so its 4f moments and levels are left out unless a method treats that shell by name."]}, "structure": {"cell": {"a": 4.995, "c": 10.829}, "sites": [["Nd", "1a", 0, 0, 0], ["Nd", "2e", 0, 0, 0.3276], ["Ni", "3g", 0.5, 0, 0.5], ["Ni", "4h", "1/3", "2/3", 0.3196], ["Ni", "6i", 0.5, 0, 0.1329], ["B", "2c", "1/3", "2/3", 0]], "relaxed_in": "r²SCAN", "starting_structure": "a measured one from the Crystallography Open Database"}, "values": {"longitudinal_sound_speed_of_a_polycrystal_in_km/s": 5.48, "shear_sound_speed_of_a_polycrystal_in_km/s": 2.94, "Debye_mean_of_the_sound_speeds_in_km/s": 3.28, "highest_sound_speed_in_any_direction_in_km/s": 5.81, "lowest_sound_speed_in_any_direction_in_km/s": 2.86, "acoustic_impedance_of_a_polycrystal_in_MRayl": 47.4, "Debye_temperature_from_the_elastic_constants_in_K": 415, "least_lattice_thermal_conductivity_at_300_K_by_Cahill's_model_in_W/(m_K)": 1.0, "lattice_thermal_conductivity_at_300_K_by_Slack's_formula_in_W/(m_K)": null}, "notes_on_the_results": {"notes": ["Sound, from the elastic constants by the DFT code's r²SCAN: in a polycrystal 5.48 km/s lengthwise and 2.94 in shear, from a bulk modulus of 160 GPa, a shear modulus of 74.6 GPa and a density of 8.64 g/cm³. Its acoustic impedance is 47.4 MRayl.", "The three waves' speeds in km/s are 5.43, 2.91 and 2.86 along a; 5.81, 2.86 and 2.86 along c. Over all directions they range from 2.86 to 5.81.", "Debye temperature: 415 K, from a mean speed of 3.28 km/s, which is over the single crystal's directions and weights the slowest waves most.", "Cahill's model gives 1.00 W/(m K) at 300 K for the conductivity that its lattice would have as a glass, which is roughly the least that it could have.", "In r²SCAN it is a metal, whose electrons carry and scatter heat, so Slack's estimate is left out."]}, "run_times": {"this_calculation": ["r²SCAN relaxation in a fixed cell for the elastic constants, 3 runs (36 atoms, 507 k-points, spin-polarised): from 7.0 min (4 steps) to 9.4 min (5 steps) on 16 vCPUs (Intel Xeon), summing to 25 min.", "r²SCAN relaxation in a fixed cell for the elastic constants, 2 runs (36 atoms, 507 k-points, spin-polarised): 11 min (6 steps) and 12 min (5 steps) on 32 vCPUs (AMD EPYC).", "Together these used 19 vCPU-hours."]}}